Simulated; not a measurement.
{"formula": "Nd5V2O12", "space_group": "P-1", "property": "relaxed structure and formation energy", "method": {"name": "r²SCAN+U (U = 1 eV on V)", "program": "our DFT code", "known_error": "On oxides and halides with a U in our tests, it missed measured formation enthalpies by 0.03 eV per atom and volumes by 1% on average. Its competing phases and elements may have used any of our builds. Put on one zero, their energies agreed within 0.13 meV per atom in nine of ten, but about one magnetic run in fifty ended in another state."}, "notes": ["A learned potential took the relaxation's first steps, and DFT finished it. No distortion of lower symmetry was looked for, except any that an order of spins or orbitals brings, so the crystal may be unstable against one.", "The hull is built from a list of measured and predicted phases of these elements, in the same method. Most of those were relaxed by a learned potential and then loosely by DFT, which in a few left the potential's cell as it was.", "The energies of the metals with a U, and of O₂, F₂ and Cl₂, each have a shift that is fitted to measured formation enthalpies.", "A label such as Nd1 counts that element's sites, in the structure's order.", "The formation energy is relative to double hcp Nd, V's fitted energy and O₂'s fitted energy.", "Nd is calculated as trivalent, with its 4f electrons held in the core, so their moment and levels are left out. Its PAW file is pslibrary's, regenerated with an added f projector that was set by agreement with VASP.", "Holding 4f in the core leaves false steps in formation energy from one lanthanide to the next. In our tests against measurement, and relative to La₂O₃, the sesquioxides in plain r²SCAN are bound too weakly by 0.4 eV for each Pr, 0.25 for Nd and 0.1 for Sm, and too strongly by up to 0.1 for Tb to Er and 0.2 for Tm. Gd's and Lu's, with 4f in the valence, are 0.15 and 0.2 too weak on that scale. The steps are smaller in alloys. The energy above the hull mostly cancels these steps. A frozen 4f shell overstates the lanthanides' contraction. In our r²SCAN tests against measured cells, insulators' volumes were typically 2% too large with Pr or Nd and 1 to 2% too small with Dy to Tm, against 0.5% too large with Y, La or Lu.", "Its gap is called direct or indirect in the zone of the magnetic cell, which is twice as large as the crystal's primitive cell and folds its bands.", "In our tests on six oxides and oxyhalides of Ti or V with one d electron, the gap in r²SCAN with a U was 0.1 to 0.7 eV too narrow in three, but about 0.8 too wide in the three whose measured gaps are only 0.1 to 0.2 eV.", "r²SCAN+U can choose the wrong magnetic order, or give one to a crystal that really has none.", "A U can give moments to a compound with one d electron that really has none, as it does the metal SrVO₃, and VO₂, whose ions really pair."], "caution": "Some of these results are doubtful; see the notes after them.", "values": {"formation_energy_eV_per_atom": -3.372, "energy_above_hull_meV_per_atom": 20, "band_gap_eV": 0.97, "gap_is_direct": false, "least_direct_gap_eV": 0.98, "density_g_per_cm3": 6.2, "volume_Å3_per_atom": 14.31, "magnetic_order_without_4f_moments": "antiferromagnetic", "kind_of_order_is_decided_in_this_method": true, "net_moment_without_4f_moments_μB_per_formula_unit": 0.0, "dimensions_of_bonding": 3, "is_polar": false, "nearest_neighbours_Å": {"V–O": 1.76, "Nd–O": 2.37}, "neighbours": {"Nd1": "6 O (4 at 2.39 and 2 at 2.44 Å) [NdO₆ octahedron, angles 78 to 102°]", "Nd2 and Nd3": "7 O at 2.37 to 2.57 Å", "V": "6 O (4 at 1.76 to 1.84, 1 at 2.09 and 1 at 2.47 Å) [VO₆ octahedron, uneven bonds, angles 79 to 103°]", "O1": "2 V at 1.76 and 2.09 Å (91° apart) and 1 Nd at 2.44 Å", "O2 and O4": "4 Nd at 2.37 to 2.42 Å", "O3 and O5": "1 V at 1.83 to 1.84 Å and 3 Nd at 2.41 to 2.57 Å", "O6": "2 V at 1.82 and 2.47 Å and 2 Nd at 2.38 Å"}, "shortest_distances_of_other_pairs_Å": {"V–V": 2.77, "Nd–V": 3.32, "Nd–Nd": 3.62}, "lowest_mixture_of_other_formulas": [{"formula": "NdVO4", "space_group": "I4_1/amd", "share_of_atoms": 0.474, "formation_energy_eV_per_atom": -3.18, "structure_is_from": "the Materials Project"}, {"formula": "Nd2O3", "space_group": "Ia-3", "share_of_atoms": 0.395, "formation_energy_eV_per_atom": -3.705, "structure_is_from": "the Materials Project"}, {"formula": "NdVO3", "space_group": "Pnma", "share_of_atoms": 0.132, "formation_energy_eV_per_atom": -3.218, "structure_is_from": "the Materials Project"}], "energy_above_that_mixture_meV_per_atom": 20}, "structure": {"cell": {"a": 6.003, "b": 6.933, "c": 7.592, "alpha": 105.46, "beta": 90.51, "gamma": 115.56}, "sites": [["Nd", "1a", 0, 0, 0], ["Nd", "2i", 0.305, 0.6132, 0.6651], ["Nd", "2i", 0.3115, 0.6186, 0.143], ["V", "2i", 0.2268, 0.0004, 0.4663], ["O", "2i", 0.0074, 0.0038, 0.679], ["O", "2i", 0.0925, 0.687, 0.9166], ["O", "2i", 0.1071, 0.6993, 0.4319], ["O", "2i", 0.4066, 0.3098, 0.0786], ["O", "2i", 0.4089, 0.3043, 0.5778], ["O", "2i", 0.4636, 0.0026, 0.3186]], "relaxed_in": "r²SCAN+U (U = 1 eV on V)", "before_relaxation": {"source": "a calculated one from the Alexandria database", "space_group": "C2/m", "cell": {"a": 12.657, "b": 5.944, "c": 7.641, "beta": 107.45}, "sites": [["Nd", "2a", 0, 0, 0], ["Nd", "4i", 0.309, 0, 0.1438], ["Nd", "4i", 0.3097, 0, 0.6666], ["V", "4h", 0, 0.2318, 0.5], ["O", "4i", 0.0012, 0, 0.679], ["O", "4i", 0.4995, 0, 0.6684], ["O", "8j", 0.1549, 0.2504, 0.079], ["O", "8j", 0.1548, 0.2548, 0.5757]]}}, "notes_on_the_results": {"notes": ["The crystal's relaxation began in space group C2/m with 19 atoms in the primitive cell, and didn't keep that symmetry.", "Through its 6 O, Nd1 shares edges with 2 Nd, and corners with 8 Nd (Nd–O–Nd 120 to 124°) and 4 V. Through its 7 O, Nd2 shares edges with 6 Nd and 2 V, and corners with 3 Nd and 2 V. Through its 7 O, Nd3 shares edges with 7 Nd and 2 V, and corners with 3 Nd. Through its 6 O, V shares edges with 4 Nd and 2 V, and corners with 4 Nd.", "Another structure of this formula, one from Alexandria in space group C2, lies 5 meV per atom below the crystal. That structure has a formation energy of −3.378 eV per atom and 14.3 Å³ per atom, and is listed with 19 atoms in its primitive cell. On its own mesh of k-points, that structure's gap is 1.4 eV in r²SCAN+U (a full calculation may find another magnetic order, and a gap that differs by about 1 eV).", "The pattern of the opposed spins is in doubt, since the order that was lowest in rougher runs seems to lack a change of structure by which the ground state gained.", "Occupations of the d shells' natural orbitals, out of 1 for each spin, with U = 1 eV on V: V, majority 0.64, 0.37, 0.33, 0.28, 0.25 and minority 0.35, 0.32, 0.25, 0.22, 0.18."]}, "run_times": {"relaxation_and_ground_state": ["The learned potential PET-OMat, first guess at the structure, which DFT may not use (19 atoms): 14 s on 4 vCPUs (AMD EPYC).", "Our DFT code, r²SCAN+U single point, 3 runs (spin-polarised): from 7 s (19 atoms, 36 k-points) to 1.7 min (38 atoms, 192 k-points) on 16 vCPUs, summing to 2.2 min.", "Our DFT code, r²SCAN+U single point, 7 runs (19 atoms, spin-polarised): from 13 s (36 k-points) to 2.6 min (384 k-points) on 4 vCPUs, summing to 5.6 min.", "Our DFT code, r²SCAN+U single point, 2 runs (spin-polarised): 4 s (19 atoms, 240 k-points) and 5 s (38 atoms, 192 k-points) on one H100 GPU.", "Our DFT code, r²SCAN+U search for the lowest filling of the orbitals (19 atoms, 15 k-points, spin-polarised, light settings): 49 s on 4 vCPUs (Intel Xeon 6975P-C).", "Our DFT code, r²SCAN+U relaxation (19 atoms, 72 k-points, spin-polarised, 6 steps): 22 s on 16 vCPUs (Intel Xeon).", "Our DFT code, r²SCAN+U relaxation (19 atoms, 162 k-points, spin-polarised, 7 steps): 6 s on one H100 GPU.", "Our DFT code, r²SCAN+U single point (19 atoms, 72 k-points, light settings): 20 s on 4 vCPUs (Intel Xeon).", "Our DFT code, r²SCAN+U single point, 20 runs (spin-polarised): from 5 s (19 atoms, 72 k-points, light settings) to 4.2 min (38 atoms, 192 k-points) on 16 vCPUs, summing to 13 min.", "Our DFT code, r²SCAN+U relaxation (38 atoms, 45 k-points, spin-polarised, 11 steps): 2.4 min on 16 vCPUs (Intel Xeon).", "Our DFT code, r²SCAN+U single point with band energies, 2 runs (38 atoms, 192 k-points, spin-polarised): 4.2 min (bands at 46 k-points) and 6.2 min (bands at 154 k-points) on 16 vCPUs (Intel Xeon).", "Together these used 8.1 vCPU-hours and 15 s of an H100."]}}